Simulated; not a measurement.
{"formula": "Sr4AlSn3", "space_group": "Pmm2", "property": "electric field gradients and quadrupole couplings", "method": {"name": "r²SCAN", "program": "dft", "known_error": "In our tests on 74 crystals, 83 quadrupole couplings of various elements lay typically 10% from the measured ones, and within 25% four times in five, though small ones can be far off."}, "notes": ["The gradients are for atoms at rest. Vzz is the tensor's principal value of largest size. A coupling is the size of eQVzz/h, for the isotope's tabulated quadrupole moment Q (Stone, IAEA, INDC(NDS)-0833, 2021). A site's number counts its element's sites in the structure's order.", "Spin–orbit coupling is left out, which can move the gradients at and beside Sn. In our tests it moved some heavy elements' by next to nothing, and Bi's in Bi₂Se₃ by over half."], "caution": "Some of these results are doubtful; see the notes after them.", "values": {"sites": {"Sr1": {"Vzz_1e21_V_per_m2": 1.57, "asymmetry": 0.32, "isotope": "87Sr", "quadrupole_coupling_size_MHz": 11.6, "highest_NQR_line_MHz": 1.92}, "Sr2": {"Vzz_1e21_V_per_m2": 1.67, "asymmetry": 0.48, "isotope": "87Sr", "quadrupole_coupling_size_MHz": 12.3, "highest_NQR_line_MHz": 2.01}, "Sr3": {"Vzz_1e21_V_per_m2": 1.5, "asymmetry": 0.81, "isotope": "87Sr", "quadrupole_coupling_size_MHz": 11.0, "highest_NQR_line_MHz": 1.74}, "Sr4": {"Vzz_1e21_V_per_m2": -2.79, "asymmetry": 0.07, "isotope": "87Sr", "quadrupole_coupling_size_MHz": 20.6, "highest_NQR_line_MHz": 3.43}, "Al": {"Vzz_1e21_V_per_m2": 0.87, "asymmetry": 0.59, "Vzz_axis": "along a", "isotope": "27Al", "quadrupole_coupling_size_MHz": 3.08, "highest_NQR_line_MHz": 0.873}, "Sn1": {"Vzz_1e21_V_per_m2": -18.8, "asymmetry": 0.57}, "Sn2": {"Vzz_1e21_V_per_m2": -5.72, "asymmetry": 0.92}, "Sn3": {"Vzz_1e21_V_per_m2": -19.1, "asymmetry": 0.58}}}, "structure": {"cell": {"a": 4.545, "b": 5.03, "c": 12.088}, "sites": [["Sr", "1a", 0, 0, 0], ["Sr", "1b", 0, 0.5, 0.4963], ["Sr", "1c", 0.5, 0, 0.7232], ["Sr", "1d", 0.5, 0.5, 0.2253], ["Al", "1a", 0, 0, 0.2922], ["Sn", "1b", 0, 0.5, 0.7838], ["Sn", "1c", 0.5, 0, 0.4322], ["Sn", "1d", 0.5, 0.5, 0.9377]], "relaxed_in": "r²SCAN", "starting_structure": "a guess, made by putting other elements into a known structure and scaling its cell"}, "ground_state": {"method": "r²SCAN", "program": "dft", "energy_above_hull_meV_per_atom": 28, "magnetic_order": "none"}, "notes_on_the_results": {"notes": ["By Löwdin's projections, Al's p orbital along the axis of Vzz holds 0.65 electrons, and the two across it 0.86 each on average. These counts move charge from anions to cations, so they compare only between sites with like neighbours, and to about 0.03 electron. In our tests such counts followed large changes of a gradient, but not always those of about 10%.", "At Sr1, Sr2, Sr3, Sr4, Sn1, Sn2 and Sn3, a coarser mesh of k-points may change the gradient by up to a quarter, or by 0.04 × 10²¹ V/m² where it is small.", "Where the asymmetry is near 1, Vzz's sign and axis say little."]}, "run_times": {"this_property": ["r²SCAN single point with electric field gradients, 2 runs (8 atoms): 16 s (704 k-points) and 27 s (1,430 k-points) on 16 vCPUs (AMD EPYC).", "r²SCAN single point (8 atoms, 336 k-points): 43 s on 4 vCPUs (AMD EPYC).", "Together these used 14 vCPU-minutes."]}}